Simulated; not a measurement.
{"material": "amorphous SiO₂/largely crystalline HfO₂ with an oxide layer of 50% Al and 50% Po", "family": "dipole layers between amorphous silica and largely crystalline hafnia", "design": {"dopant": "Al", "codopant": "Po", "share": 50}, "added_cations_1e14_per_cm2": {"Al": 3.63, "Po": 3.63}, "method": "Learned potentials made this structure. NEP89 quenched the two films, and PET-MAD relaxed them, and then, with every mass set to 25 u, melted the middle of the stack at 5000 K, held it at 3200 K for 4.5 ps, cooled it to 1400 K in 9 ps and then to 100 K, and relaxed it. r²SCAN at 500 eV (PAW, Γ point, dipole correction) then relaxed it for up to 12 steps, towards 0.12 eV/Å. Atoms tagged 0 stayed where the potentials put them, and those tagged 2 moved as one body. The undoped stacks' and crystalline oxides' values were calculated beforehand in the DFT code, with the same PAW files. A threshold shift is the vacuum step of a blank, which is the same stack with a layer of HfO₂, less this stack's.", "check_against_measurements": "This method missed its check: for six elements, differences between mean shifts were 0.32 V off, where 0.25 was allowed and predicting no change gives 0.44. That supports a large change's direction, and not its size. The other quantities are unchecked. Measured with Al alone, in other stacks: +40 mV for each 10¹⁴/cm² (Suarez-Segovia et al., IEEE Electron Device Letters), and +0.12 V for 0.56 nm of its oxide (Zheng et al., IEEE Transactions on Electron Devices, 2022). No measured shift was compared for Po.", "limits": "There is no silicon channel, gate metal or fixed charge, and the layer was put at the interface by hand. The potentials have no explicit long-range electrostatics. PET-MAD's energies favour large dipoles more than r²SCAN's do, so it probably exaggerates differences between layers. The slab's free faces can set its gap. The melt's height is fixed by an assumed volume for each oxide, which the added thickness mostly repeats.", "note": "This is one small glass. Its step scatters from glass to glass by 0.6 to 1.2 V, depending on the layer, so only the mean of many is a prediction. A state's shares are as the DFT code divides it among the atoms, and another division would give other shares.", "zero_of_the_shifts": "The blank only adds HfO₂ to HfO₂, which should shift nothing, yet its vacuum step lies 0.26 ± 0.05 V from that of the stack with no layer, for an unknown cause. So the zero of these shifts is unsure by about that much, and those from the blank were mostly more negative than the measured ones.", "threshold_shift_of_all_cells_V": {"mean": -0.625, "standard_error": 0.078, "cells": 123, "mean_from_the_stack_with_no_layer": -0.358}, "r2SCAN": {"vacuum_step_hafnia_less_silica_eV": -1.34, "slab_gap_eV": 2.868, "highest_filled_state_shares": {"Si": 0.0, "O": 0.94, "Hf": 0.06, "Po": 0.0, "Al": 0.0}, "lowest_empty_state_shares": {"Si": 0.01, "O": 0.45, "Hf": 0.03, "Po": 0.5, "Al": 0.0}, "threshold_shift_V": -0.276, "largest_force_left_eV_per_angstrom": 0.606, "dopants": {"Al": {"effective_coordination_number": 4.06, "oxygen_bond_angstrom": 1.778, "share_of_its_oxygens_on_Si": 0.62, "share_of_its_oxygens_on_Hf": 0.25}, "Po": {"effective_coordination_number": 3.67, "oxygen_bond_angstrom": 2.083, "share_of_its_oxygens_on_Si": 0.25, "share_of_its_oxygens_on_Hf": 0.5}}, "Si_O_Si_bridges": 39, "oxygens_on_one_Si": 18, "O_O_bonds": 0}, "structure_from_the_learned_potentials": {"cell_angstrom": [10.5, 10.5, 29.0], "elements": "Si O Si O O O O O O Si O O O O Si Si O Si O Si O O O O Si O Si Si O O Si O O Si Si Si O O O Si O Si O O O Si Si Si Si O O O O O O O O O O O Si Si O O Si O O Si O O O O Hf O O O O O O O O O O O Hf Hf Hf O Hf O O O O O Hf Hf O O Hf O Hf O O O Hf O O O O Hf Hf O O Hf O O O O Hf Hf O O Hf Hf O O Hf O O Hf O O O Hf Hf O O O Hf O Hf O Hf O O O O O O Po O Al O Al Po O O O Al Po O O O Po Al O", "tags": "1110101011001010111000011000011000001001101011011110011011100010000111001111212221121112122211122121222212112221222121112112111221111221122122221111111111111111111111", "positions_angstrom": [[3.835, 5.116, 15.342], [10.476, 0.952, 10.428], [6.25, 9.955, 15.309], [9.895, 1.526, 6.196], [6.228, 5.821, 18.168], [2.95, 8.216, 5.474], [0.716, 5.519, 13.891], [3.954, 6.67, 8.898], [9.099, 3.469, 12.64], [0.178, 0.281, 11.933], [7.539, 0.433, 5.427], [5.524, 9.154, 5.399], [3.92, 1.616, 12.372], [8.316, 4.594, 7.839], [6.696, 9.139, 10.873], [4.426, 3.384, 8.722], [0.244, 2.336, 14.515], [7.239, 4.577, 9.035], [2.08, 2.414, 10.37], [0.412, 2.685, 6.739], [1.203, 8.597, 7.385], [1.874, 0.763, 8.363], [1.94, 2.366, 6.322], [7.344, 6.07, 9.692], [7.99, 6.422, 11.145], [10.326, 4.081, 6.174], [7.068, 9.426, 5.869], [8.041, 10.284, 8.468], [0.317, 2.795, 8.368], [5.64, 8.42, 9.894], [2.822, 0.606, 13.273], [9.375, 7.399, 7.419], [2.1, 6.208, 6.968], [9.219, 7.242, 5.802], [4.06, 9.236, 6.128], [2.875, 1.327, 7.173], [9.139, 7.012, 15.166], [3.12, 4.274, 8.393], [8.546, 5.795, 5.477], [7.665, 3.703, 11.894], [2.384, 9.257, 17.954], [1.636, 7.568, 6.195], [6.001, 10.187, 11.828], [5.764, 4.244, 8.368], [7.686, 3.572, 10.25], [3.28, 2.843, 11.339], [8.265, 1.59, 6.304], [4.219, 8.261, 9.164], [0.534, 6.72, 10.51], [4.526, 3.074, 10.32], [7.735, 10.04, 9.997], [0.289, 7.352, 5.269], [3.415, 0.221, 6.129], [9.641, 6.188, 11.142], [3.065, 8.823, 10.123], [9.588, 9.929, 8.133], [7.581, 7.931, 11.553], [2.874, 1.058, 14.793], [0.661, 9.263, 11.831], [7.849, 1.303, 7.883], [10.303, 8.498, 8.182], [2.657, 5.803, 8.443], [1.381, 5.802, 9.483], [7.112, 9.356, 7.501], [8.732, 4.411, 6.295], [4.313, 8.902, 7.68], [8.168, 8.371, 5.267], [1.002, 1.709, 9.399], [1.129, 6.368, 16.82], [0.095, 8.031, 9.685], [4.19, 2.051, 7.819], [7.878, 3.098, 5.803], [1.763, 2.262, 15.969], [0.469, 3.315, 19.563], [9.23, 5.757, 18.108], [0.256, 3.596, 16.701], [0.741, 4.324, 23.732], [4.305, 3.342, 19.982], [4.242, 4.325, 23.732], [0.742, 9.574, 23.732], [9.494, 1.915, 21.722], [4.117, 0.845, 19.864], [2.498, 4.13, 18.401], [7.742, 9.572, 23.731], [7.84, 9.979, 18.367], [4.348, 4.909, 18.515], [6.12, 7.302, 19.634], [4.243, 9.573, 23.732], [4.15, 10.139, 18.07], [5.993, 9.89, 21.912], [5.991, 1.917, 21.723], [9.493, 9.89, 21.911], [7.757, 8.585, 19.89], [5.39, 4.63, 14.943], [0.654, 4.93, 18.22], [2.491, 8.423, 23.303], [4.239, 7.133, 23.67], [3.14, 9.567, 12.941], [9.493, 3.173, 23.305], [5.983, 0.674, 14.29], [4.243, 5.758, 22.202], [7.744, 4.324, 23.733], [7.745, 7.131, 23.672], [4.244, 1.883, 23.679], [9.405, 7.222, 19.6], [2.492, 4.642, 21.914], [9.908, 8.839, 18.451], [7.33, 8.09, 17.495], [9.493, 4.637, 21.91], [5.993, 3.173, 23.305], [9.493, 8.422, 23.303], [7.728, 0.79, 20.123], [0.742, 7.131, 23.676], [4.244, 0.511, 22.206], [2.487, 7.169, 21.718], [4.437, 6.104, 20.068], [0.743, 1.882, 23.678], [6.17, 0.678, 18.149], [9.361, 0.678, 14.954], [0.76, 10.288, 18.109], [2.494, 1.92, 21.724], [4.992, 9.831, 16.292], [9.394, 2.091, 19.668], [2.492, 3.175, 23.307], [0.775, 0.766, 19.971], [0.566, 6.101, 19.953], [2.483, 2.416, 19.643], [5.994, 4.64, 21.914], [5.993, 7.166, 21.72], [5.93, 2.076, 19.579], [7.754, 3.285, 19.289], [2.95, 3.761, 15.475], [9.463, 0.29, 13.027], [7.744, 0.508, 22.205], [0.742, 5.76, 22.202], [2.343, 1.452, 17.808], [7.79, 5.937, 20.103], [7.742, 1.881, 23.674], [0.744, 0.51, 22.206], [5.395, 3.233, 17.819], [7.745, 5.757, 22.203], [9.496, 7.166, 21.72], [5.992, 8.423, 23.302], [2.494, 9.894, 21.915], [9.308, 0.9, 18.081], [1.716, 6.912, 11.748], [1.448, 1.09, 12.574], [7.761, 10.303, 15.998], [8.259, 2.334, 15.077], [0.69, 7.195, 15.122], [6.526, 8.461, 14.648], [5.768, 1.17, 12.636], [3.26, 6.108, 14.177], [7.721, 4.868, 18.447], [9.536, 3.958, 14.672], [7.377, 5.32, 12.186], [6.552, 2.696, 12.46], [2.84, 4.12, 12.181], [2.221, 5.543, 12.889], [6.25, 2.993, 15.92], [7.659, 4.287, 16.623], [3.966, 5.856, 16.755], [5.011, 8.745, 19.026], [7.146, 6.933, 15.882], [2.296, 8.721, 11.659], [0.451, 0.282, 16.112]]}, "structure_after_r2SCAN": {"cell_angstrom": [10.5, 10.5, 29.0], "elements": "Si O Si O O O O O O Si O O O O Si Si O Si O Si O O O O Si O Si Si O O Si O O Si Si Si O O O Si O Si O O O Si Si Si Si O O O O O O O O O O O Si Si O O Si O O Si O O O O Hf O O O O O O O O O O O Hf Hf Hf O Hf O O O O O Hf Hf O O Hf O Hf O O O Hf O O O O Hf Hf O O Hf O O O O Hf Hf O O Hf Hf O O Hf O O Hf O O O Hf Hf O O O Hf O Hf O Hf O O O O O O Po O Al O Al Po O O O Al Po O O O Po Al O", "tags": "1110101011001010111000011000011000001001101011011110011011100010000111001111212221121112122211122121222212112221222121112112111221111221122122221111111111111111111111", "positions_angstrom": [[3.892, 5.553, 15.033], [10.446, 0.955, 10.38], [6.081, 10.016, 15.166], [9.895, 1.526, 6.196], [6.132, 5.97, 17.791], [2.95, 8.216, 5.474], [0.686, 5.68, 13.871], [3.954, 6.67, 8.898], [9.111, 3.365, 12.53], [0.102, 0.329, 11.896], [7.539, 0.433, 5.427], [5.524, 9.154, 5.399], [3.839, 1.674, 12.333], [8.316, 4.594, 7.839], [6.691, 9.143, 10.869], [4.426, 3.384, 8.722], [0.182, 2.349, 14.591], [7.231, 4.574, 9.018], [2.055, 2.426, 10.353], [0.412, 2.685, 6.739], [1.203, 8.597, 7.385], [1.874, 0.763, 8.363], [1.94, 2.366, 6.322], [7.32, 6.054, 9.702], [7.985, 6.413, 11.139], [10.326, 4.081, 6.174], [7.068, 9.426, 5.869], [8.041, 10.284, 8.468], [0.317, 2.795, 8.368], [5.631, 8.424, 9.902], [2.716, 0.723, 13.27], [9.375, 7.399, 7.419], [2.1, 6.208, 6.968], [9.219, 7.242, 5.802], [4.06, 9.236, 6.128], [2.875, 1.327, 7.173], [9.13, 7.52, 14.953], [3.12, 4.274, 8.393], [8.546, 5.795, 5.477], [7.67, 3.672, 11.845], [2.251, 9.41, 17.787], [1.636, 7.568, 6.195], [6.021, 10.201, 11.84], [5.764, 4.244, 8.368], [7.638, 3.538, 10.216], [3.233, 2.91, 11.309], [8.265, 1.59, 6.304], [4.214, 8.266, 9.164], [0.509, 6.733, 10.469], [4.51, 3.105, 10.326], [7.729, 10.044, 9.997], [0.289, 7.352, 5.269], [3.415, 0.221, 6.129], [9.63, 6.177, 11.109], [3.074, 8.853, 10.132], [9.588, 9.929, 8.133], [7.575, 7.926, 11.543], [2.754, 1.306, 14.754], [0.627, 9.319, 11.857], [7.849, 1.303, 7.883], [10.303, 8.498, 8.182], [2.657, 5.803, 8.443], [1.367, 5.811, 9.461], [7.112, 9.356, 7.501], [8.732, 4.411, 6.295], [4.313, 8.902, 7.68], [8.168, 8.371, 5.267], [0.991, 1.708, 9.38], [1.028, 6.848, 16.598], [0.073, 8.062, 9.692], [4.19, 2.051, 7.819], [7.878, 3.098, 5.803], [1.862, 2.784, 15.808], [0.372, 3.638, 19.202], [9.145, 6.003, 17.761], [0.23, 4.021, 16.358], [0.62, 4.614, 23.372], [4.183, 3.589, 19.585], [4.122, 4.614, 23.372], [0.621, 9.863, 23.373], [9.373, 2.205, 21.363], [3.97, 1.128, 19.522], [2.408, 4.242, 17.86], [7.622, 9.862, 23.372], [7.752, 10.219, 18.079], [4.26, 5.127, 18.148], [5.999, 7.547, 19.273], [4.123, 9.862, 23.372], [3.999, 10.294, 17.851], [5.872, 10.18, 21.553], [5.87, 2.207, 21.363], [9.373, 10.179, 21.552], [7.612, 8.848, 19.628], [5.486, 5.182, 14.749], [0.621, 5.321, 17.927], [2.371, 8.712, 22.943], [4.118, 7.422, 23.31], [3.046, 9.679, 12.975], [9.373, 3.463, 22.945], [5.766, 0.8, 14.244], [4.122, 6.048, 21.842], [7.624, 4.613, 23.373], [7.624, 7.421, 23.313], [4.123, 2.173, 23.319], [9.24, 7.498, 19.292], [2.372, 4.932, 21.554], [9.724, 9.125, 18.21], [7.165, 8.247, 17.333], [9.373, 4.927, 21.55], [5.872, 3.462, 22.946], [9.373, 8.712, 22.944], [7.658, 1.06, 19.741], [0.622, 7.421, 23.317], [4.124, 0.8, 21.847], [2.366, 7.458, 21.359], [4.322, 6.32, 19.683], [0.623, 2.172, 23.318], [6.022, 0.869, 17.834], [9.247, 0.712, 14.845], [0.653, 10.44, 17.764], [2.374, 2.21, 21.364], [4.831, 9.782, 16.131], [9.347, 2.341, 19.294], [2.372, 3.464, 22.947], [0.631, 1.06, 19.621], [0.467, 6.431, 19.617], [2.352, 2.646, 19.3], [5.873, 4.93, 21.554], [5.873, 7.456, 21.361], [5.83, 2.304, 19.207], [7.646, 3.516, 18.94], [3.127, 4.09, 15.067], [9.332, 0.356, 12.915], [7.623, 0.798, 21.845], [0.622, 6.049, 21.843], [2.141, 1.627, 17.473], [7.666, 6.179, 19.734], [7.622, 2.171, 23.315], [0.624, 0.8, 21.846], [5.31, 3.41, 17.4], [7.624, 6.047, 21.843], [9.375, 7.455, 21.361], [5.872, 8.713, 22.942], [2.373, 10.184, 21.555], [9.248, 1.176, 17.651], [1.66, 6.995, 11.683], [1.338, 1.175, 12.563], [7.599, 10.354, 15.834], [8.153, 2.436, 15.014], [0.627, 7.538, 14.841], [6.375, 8.555, 14.447], [5.677, 1.221, 12.554], [3.256, 6.465, 13.863], [7.657, 5.092, 18.13], [9.47, 4.018, 14.542], [7.426, 5.293, 12.196], [6.506, 2.751, 12.484], [2.756, 4.191, 12.127], [2.143, 5.644, 12.798], [6.197, 3.314, 15.504], [7.646, 4.523, 16.286], [3.807, 6.189, 16.494], [4.832, 9.013, 18.938], [7.177, 7.122, 15.674], [2.27, 8.798, 11.649], [0.256, -0.186, 15.748]]}, "run_times": ["melt and quench of 2 cells with the learned potential PET-MAD, 64 runs (166 atoms): 2,505 to 5,119 s each on 4 vCPUs (AMD EPYC, Intel Xeon).", "r²SCAN relaxation, 127 runs (166 atoms): 404 to 3,787 s each on 16 vCPUs (AMD EPYC, Intel Xeon).", "HSE06 single point, 4 runs (166 atoms): 652 to 1,815 s each on 16 vCPUs (AMD EPYC, Intel Xeon)."]}